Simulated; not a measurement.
{"formula": "Ta3O7F", "space_group": "Cmmm", "property": "band gap", "method": {"name": "HSE06, without phonons or spin–orbit coupling, but for the values that name the coupling", "program": "dft", "known_error": "In our tests on 25 oxides of early transition metals to which it gave 2 to 4 eV, HSE06 missed the measured gap, mostly an edge of absorption, by 0.4 eV on average, and was usually too wide."}, "notes": ["The change that spin–orbit coupling makes to the gap is from HSE06 made self-consistent with it.", "Coordinates of k are in the reciprocal axes of the conventional cell."], "caution": "The crystal's structure or ground state is in some doubt; see the notes after the results.", "structure": {"cell": {"a": 6.443, "b": 10.71, "c": 3.843}, "sites": [["Ta", "2a", 0, 0, 0], ["Ta", "4i", 0, 0.302, 0], ["O", "2d", 0, 0, 0.5], ["O", "4j", 0, 0.3147, 0.5], ["O", "8p", 0.1913, 0.1463, 0], ["F", "2b", 0.5, 0, 0]], "relaxed_in": "r²SCAN", "starting_structure": "a calculated one from the Materials Project"}, "values": {"band_gap_eV": 3.77, "gap_type": "indirect", "valence_top_at": "zone-boundary point k = (0, 1, 0.5)", "conduction_bottom_at": "zone-boundary point k = (0.5, 0.5, 0)", "least_direct_gap_eV": 4.42, "least_direct_gap_at": "zone-boundary point k = (0.5, 0.5, 0)", "band_gap_with_spin_orbit_eV": 3.76, "least_direct_gap_with_spin_orbit_eV": 4.4}, "ground_state": {"method": "r²SCAN", "program": "dft", "energy_above_hull_meV_per_atom": 0, "band_gap_eV": 2.79, "band_gap_with_spin_orbit_eV": 2.78, "magnetic_order": "none"}, "notes_on_the_results": {"notes": ["The remaining notes are on the crystal's structure and ground state.", "Learned potentials relaxed some other structures of this formula and put them higher, and DFT didn't calculate them, so one may still be lower."]}, "run_times": {"this_property": ["HSE06 single point with band energies, 2 runs (11 atoms): 6 s (45 k-points, bands at 2 k-points) and 13 s (90 k-points, bands at 5 k-points) on 16 vCPUs (AMD EPYC).", "HSE06+SOC single point with band energies (11 atoms, 45 k-points, bands at 2 k-points): 60 s on 16 vCPUs (Intel Xeon).", "Together these used 21 vCPU-minutes."]}}